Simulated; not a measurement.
{"formula": "YAg2SbS4", "space_group": "P2/m", "property": "lattice thermal conductivity", "of": {"temperature_K": 300}, "method": {"name": "harmonic phonons by finite displacements in r²SCAN", "program": "Our DFT code for the forces and phonopy 4.13 for the interpolation, with our own scripts for the force constants and sums", "known_error": "In our tests of r²SCAN, 11 of 136 crystals with a measured structure had an imaginary mode, and in 7 crystals whose lowest mode was at 20i to 73i cm⁻¹, VASP's lay within 9 cm⁻¹ of it."}, "notes": ["Wavevectors q are in the reciprocal axes of the conventional cell.", "The values leave out spin–orbit coupling.", "The remaining notes are on the crystal's structure and ground state.", "r²SCAN puts Cu's and Ag's filled d levels too high, so such a compound's gap is typically 0.6 to 1.1 eV too narrow, and can close."], "caution": "Some of these results are doubtful; see the notes after them.", "values": {"conductivity_W_per_m_K": null}, "structure": {"cell": {"a": 6.645, "b": 3.972, "c": 6.937, "beta": 110.98}, "sites": [["Ag", "1a", 0, 0, 0], ["Ag", "1f", 0, 0.5, 0.5], ["Y", "1e", 0.5, 0.5, 0], ["Sb", "1g", 0.5, 0, 0.5], ["S", "2m", 0.259, 0, 0.7496], ["S", "2n", 0.2531, 0.5, 0.2466]], "relaxed_in": "r²SCAN", "starting_structure": "a calculated one from the Alexandria database"}, "ground_state": {"method": "r²SCAN", "program": "our DFT code", "energy_above_hull_meV_per_atom": 53, "magnetic_order": "none"}, "notes_on_the_results": {"notes": ["No conductivity was calculated, since the Boltzmann equation needs every phonon to be real.", "There are imaginary modes at 8 of the 8 wavevectors that were calculated. The lowest calculated mode is 111i cm⁻¹ at q = (0, 0, 1/2). It has 72% of its kinetic energy on S and 27% on Sb, and moves the atoms mostly along b. S moves furthest. So the crystal would distort at 0 K, unless zero-point motion prevents it. Heat can make such a structure stable, which harmonic phonons can't show."]}, "run_times": {"this_property": ["Our DFT code, r²SCAN single point (8 atoms, 384 k-points): 30 s on 4 vCPUs (AMD EPYC).", "Our DFT code, r²SCAN single point, 77 runs: from 11 s to 46 s (both of those: 8 atoms, 384 k-points) on 16 vCPUs, summing to 30 min.", "Our DFT code, r²SCAN DFPT permittivity and Born charges with their ground state (8 atoms, 140 k-points, 576-point k-mesh for the density and further k-points of its own for the field's response): 72 s on 16 vCPUs (AMD EPYC).", "phonopy, phonon spectrum and thermal properties from given force constants (8 atoms): 2 s on 4 vCPUs (Intel Xeon).", "phonopy, phonon density of states from given force constants (8 atoms): 2 s on 4 vCPUs (Intel Xeon).", "Together these used 8.4 vCPU-hours."]}}